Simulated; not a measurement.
{"conductor": "Cu (fcc)", "space_group": "Fm-3m (225)", "shape": "a free-standing (100) film", "atoms_in_the_bare_cut's_repeat": "Cu8", "nominal_thickness_nm_at_r²SCAN's_lattice": 1.43, "series": ["The (100) films of Cu (fcc)"], "about": "The ballistic conductance counts the channels that are open along the current, with the atoms at rest. It's the most that this perfect periodic structure could pass, with ideal contacts, and isn't a resistivity: a real line conducts far less once it's longer than a mean free path, and roughness can scatter its surface's states most.", "method": "Plane-wave PAW DFT in VASP, in r²SCAN, PBEsol and RPBE, at 450 eV, with the datasets Cu, about 15 Å of vacuum and no dipole correction. The structure is r²SCAN's, and in PBEsol and RPBE it's scaled evenly to that method's own bulk volume, without being relaxed again. The self-consistent run, which gives the work function, has a Gaussian smearing of 0.06 eV, and k-points that span 96 Å or more. In its fixed potential we took the bands and their slopes at 534 k-points in r²SCAN, on a mesh that is 2 times as fine near the Fermi level. Our own script then continued each level linearly across its cell of that mesh, found the chemical potential at 300 K, and averaged the number of open channels over the electrons' energies. The bulk's values are calculated likewise, along the same direction. The nominal thickness is that of a layer that holds the conductor's atoms at the bulk's mean volume for an atom. The excess energy is at 0 K, over as much of the bulk crystal as its atoms make. 1 fΩ m² is 10⁻¹⁵ Ω m², and one quantum is 77.5 µS.", "structure_found_by": "It's a flat cut through the crystal. It keeps r²SCAN's bulk lattice along its plane, in the shortest repeat. PBEsol relaxed all its atoms, both as cut and from a shaken start with no symmetry. The shaken one ended no lower, to within 5 meV, so r²SCAN then relaxed the other. Longer repeats and other packings weren't searched, so it needn't be the lowest form, and a real film might reconstruct or break up. r²SCAN's relaxation has 0.1 eV of smearing, and k-points that span 40 Å or more. With those it also tried a start with parallel moments and one with mixed signs. No moment of 0.1 μB stayed that lowers the cell by 3 meV, so the final runs start with no spin.", "tests": "Our sums gave free electrons' exact conductance within 1% in one, two and three dimensions, but they can miscount at a node or a small gap, usually upwards, unless the mesh there is very fine. Several metals' bulk conductances are within about 1% of those that a second code, our DFT code, gave by another method, and CoSi's and CuAl2's within 3%. A finer mesh moved most tested bulks' by at most about 1%. In seven films, of Cu, Ru, Mo, NiAl, MoP, CoSi and NbAs, a cutoff of 600 eV, 5 Å more vacuum, denser k-points or a finer mesh for the bands moved r²SCAN's conductance by at most 1.1%, its excess energy by 0.4% and its work function by 0.03 eV (0.7%). ", "lab_check": "The conductance hasn't been checked against measurements. The work functions missed our check, on 24 clean faces of ten elements, in films of 1.5 nm or more, against Derry, Kern and Worth's recommended values (as arXiv:1902.07811 quotes them). On average r²SCAN's were 0.28 eV (5.9%) off, PBEsol's 0.20 eV (4.2%) and RPBE's 0.41 eV (8.7%), mostly too low, where our mark was 5%. Their changes between faces were 38 to 43% off, against a mark of 35%, though about 89% had the right sign.", "results": {"r²SCAN": {"ballistic_conductance_along": {"[011]": {"in_quanta_of_2e2_over_h_per_nm_of_width": 21.0, "per_area_of_the_cross_section_per_fOhm_m2": 1.14, "the_bulk's_per_fOhm_m2": 1.17, "over_the_bulk's": 0.969, "quanta_with_the_chemical_potential_shifted_by_eV": {"-0.2": 20.3, "-0.1": 20.6, "+0.1": 21.3, "+0.2": 21.6}, "conductivity_over_the_bulk's_if_all_states_had_one_lifetime": 0.892}, "[001]": {"in_quanta_of_2e2_over_h_per_nm_of_width": 19.1, "per_area_of_the_cross_section_per_fOhm_m2": 1.04, "the_bulk's_per_fOhm_m2": 1.11, "over_the_bulk's": 0.937, "quanta_with_the_chemical_potential_shifted_by_eV": {"-0.2": 18.2, "-0.1": 18.6, "+0.1": 19.4, "+0.2": 19.7}, "conductivity_over_the_bulk's_if_all_states_had_one_lifetime": 0.892}}, "density_of_states_at_the_chemical_potential_per_eV_and_atom_of_the_conductor": 0.286, "the_bulk's_density_of_states": 0.282, "work_function_eV": 4.53, "excess_energy_eV_per_atom": 0.17, "excess_energy_per_nominal_surface_J_m2": 1.7}, "PBEsol": {"lengths_scaled_by": 0.9966, "ballistic_conductance_along": {"[011]": {"in_quanta_of_2e2_over_h_per_nm_of_width": 21.1, "per_area_of_the_cross_section_per_fOhm_m2": 1.15, "the_bulk's_per_fOhm_m2": 1.18, "over_the_bulk's": 0.968, "quanta_with_the_chemical_potential_shifted_by_eV": {"-0.2": 20.3, "-0.1": 20.6, "+0.1": 21.3, "+0.2": 21.7}, "conductivity_over_the_bulk's_if_all_states_had_one_lifetime": 0.889}, "[001]": {"in_quanta_of_2e2_over_h_per_nm_of_width": 19.2, "per_area_of_the_cross_section_per_fOhm_m2": 1.04, "the_bulk's_per_fOhm_m2": 1.12, "over_the_bulk's": 0.934, "quanta_with_the_chemical_potential_shifted_by_eV": {"-0.2": 18.3, "-0.1": 18.6, "+0.1": 19.5, "+0.2": 19.8}, "conductivity_over_the_bulk's_if_all_states_had_one_lifetime": 0.889}}, "density_of_states_at_the_chemical_potential_per_eV_and_atom_of_the_conductor": 0.299, "the_bulk's_density_of_states": 0.295, "work_function_eV": 4.64, "excess_energy_eV_per_atom": 0.176, "excess_energy_per_nominal_surface_J_m2": 1.78}, "RPBE": {"lengths_scaled_by": 1.0272, "ballistic_conductance_along": {"[011]": {"in_quanta_of_2e2_over_h_per_nm_of_width": 20.5, "per_area_of_the_cross_section_per_fOhm_m2": 1.08, "the_bulk's_per_fOhm_m2": 1.12, "over_the_bulk's": 0.968, "quanta_with_the_chemical_potential_shifted_by_eV": {"-0.2": 20.3, "-0.1": 20.2, "+0.1": 20.9, "+0.2": 21.2}, "conductivity_over_the_bulk's_if_all_states_had_one_lifetime": 0.893}, "[001]": {"in_quanta_of_2e2_over_h_per_nm_of_width": 18.7, "per_area_of_the_cross_section_per_fOhm_m2": 0.985, "the_bulk's_per_fOhm_m2": 1.05, "over_the_bulk's": 0.937, "quanta_with_the_chemical_potential_shifted_by_eV": {"-0.2": 18.2, "-0.1": 18.2, "+0.1": 19.0, "+0.2": 19.5}, "conductivity_over_the_bulk's_if_all_states_had_one_lifetime": 0.893}}, "density_of_states_at_the_chemical_potential_per_eV_and_atom_of_the_conductor": 0.315, "the_bulk's_density_of_states": 0.309, "work_function_eV": 4.33, "excess_energy_eV_per_atom": 0.128, "excess_energy_per_nominal_surface_J_m2": 1.22}}, "agreement_on_the_conductance_per_area": {"[011]": {"range_across_methods_as_percent_of_their_mean": 6, "it_is": "below the bulk's in every method"}, "[001]": {"range_across_methods_as_percent_of_their_mean": 6, "it_is": "below the bulk's in every method"}}, "inside_the_film": {"about": "In r²SCAN. The shares of the conductance along [011] weigh each state by its projections on the atoms' spheres, which favour d orbitals.", "layers": 8, "spacings_of_the_top_layers_in_the_bulk_and_here_A": [[1.788, 1.741], [1.788, 1.805], [1.788, 1.807]], "percent_of_the_conductance_by_layer_from_the_top": [["Cu", 11.8], ["Cu", 12.4], ["Cu", 12.7], ["Cu", 13.1], ["Cu", 13.1], ["Cu", 12.7], ["Cu", 12.4], ["Cu", 11.8]]}, "structure_in_r²SCAN": {"repeat_A": [[2.5284, 0.0, 0.0], [0.0, 2.5284, 0.0]], "currents'_directions": {"[011]": [1.0, 0.0, 0.0], "[001]": [0.707, 0.707, 0.0]}, "atoms_A": [["Cu", 1.264, 1.264, 7.494], ["Cu", 0.0, 0.0, 9.235], ["Cu", 1.264, 1.264, 11.04], ["Cu", 0.0, 0.0, 12.847], ["Cu", 1.264, 1.264, 14.653], ["Cu", 0.0, 0.0, 16.46], ["Cu", 1.264, 1.264, 18.265], ["Cu", 0.0, 0.0, 20.006]]}, "run_times": ["r²SCAN relaxation of a bulk crystal, in VASP (1 atoms): 18 s on 16 vCPUs (AMD EPYC).", "r²SCAN bands of a bulk crystal, in VASP (1 atoms): 175 s on 16 vCPUs (AMD EPYC).", "PBEsol relaxation of a bulk crystal, in VASP, 2 runs (1 atoms): 5 to 10 s each on 16 vCPUs (AMD EPYC).", "PBEsol bands of a bulk crystal, in VASP (1 atoms): 83 s on 16 vCPUs (AMD EPYC).", "RPBE relaxation of a bulk crystal, in VASP, 2 runs (1 atoms): 6 to 14 s each on 16 vCPUs (AMD EPYC).", "RPBE bands of a bulk crystal, in VASP (1 atoms): 78 s on 16 vCPUs (AMD EPYC).", "PBEsol relaxation of a film, in VASP, 2 runs (8 atoms): 93 to 279 s each on 16 vCPUs (AMD EPYC, Intel Xeon).", "r²SCAN relaxation of a film, in VASP (8 atoms): 855 s on 16 vCPUs (AMD EPYC).", "r²SCAN single point of a film, in VASP, 2 runs (8 atoms): 253 to 307 s each on 16 vCPUs (AMD EPYC).", "r²SCAN bands of a film, in VASP (8 atoms): 1,476 s on 16 vCPUs (AMD EPYC).", "r²SCAN single point of a bulk crystal, in VASP (1 atoms): 98 s on 16 vCPUs (AMD EPYC).", "PBEsol bands of a film, in VASP (8 atoms): 881 s on 16 vCPUs (AMD EPYC).", "PBEsol single point of a bulk crystal, in VASP (1 atoms): 50 s on 16 vCPUs (AMD EPYC).", "RPBE bands of a film, in VASP (8 atoms): 1,202 s on 16 vCPUs (AMD EPYC).", "RPBE single point of a bulk crystal, in VASP (1 atoms): 128 s on 16 vCPUs (AMD EPYC)."]}